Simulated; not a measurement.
{"formula": "K3SnSe3", "space_group": "P2_1/c", "property": "orbital make-up of the electronic states", "method": {"name": "r²SCAN+rVV10, with Löwdin's projections of the states", "program": "our DFT code", "known_error": "In our tests on 61 crystals, our DFT code and VASP agreed within 0.05 eV on a centre and 1 point on a share nine times in ten, but another choice of orbitals often changes a share by 10 to 60% of itself, and typically moves a centre by 0.1 eV, or by 0.3 for an early metal's d and 0.7 for a metal's p."}, "notes": ["Our DFT code projects the states on free atoms' orbitals, made orthogonal by Löwdin's method, and our own script averages over energy, so counts and shares are approximate.", "A shell's centre is the mean energy of the middle 80% of its filled states, over all its element's atoms, and its marks are the means around their 10% and 90% points. Its count includes its share of the bonds, so a formally empty shell has one too.", "Energies are from the valence-band top, and states are counted down to −17 eV. A shell may have gaps between its marks, so its centre is a mean and needn't be a level. Weight in a distant band can pull a mark far out, and the centre too.", "The shares of the highest filled and the lowest empty state are means over any states that are degenerate with them. Those within 0.3 eV can differ, since a flatter band nearby can outweigh that state.", "The rest of the states lies in shells that aren't named, such as most elements' outer s, or in no orbital, as between the atoms. Most metals' empty p shells aren't projected on, so their neighbours' counts and shares take in part of that weight.", "These states are calculated without spin–orbit coupling, which would split Se 4p and Sn 5p.", "The remaining notes are on the crystal's structure and ground state.", "The gap in r²SCAN+rVV10 is typically 20 to 30% too narrow, by our tests."], "caution": "The crystal's structure or ground state is in some doubt; see the notes after the results.", "structure": {"cell": {"a": 9.016, "b": 12.736, "c": 8.868, "beta": 115.48}, "sites": [["K", "4e", -0.0001, 0.1632, 0.0144], ["K", "4e", 0.2267, 0.5692, 0.2112], ["K", "4e", 0.4376, 0.2112, 0.8138], ["Sn", "4e", 0.3402, 0.5078, 0.8705], ["Se", "4e", 0.1699, 0.1296, 0.4312], ["Se", "4e", 0.2426, 0.6928, 0.8781], ["Se", "4e", 0.3457, 0.0301, 0.0933]], "relaxed_in": "r²SCAN+rVV10", "starting_structure": "a calculated one from the Materials Project"}, "values": {"filled_shells": {"K 3p": {"electrons_per_atom": 6.0, "centre_eV": -13.55, "lower_mark_eV": -13.7, "upper_mark_eV": -13.4}, "Sn 5s": {"electrons_per_atom": 1.3, "centre_eV": -7.51, "lower_mark_eV": -12.4, "upper_mark_eV": -4.7}, "Sn 5p": {"electrons_per_atom": 2.3, "centre_eV": null, "lower_mark_eV": null, "upper_mark_eV": -1.6}, "Se 4p": {"electrons_per_atom": 5.0, "centre_eV": -1.42, "lower_mark_eV": -3.4, "upper_mark_eV": -0.6}}, "shares_within_0.3_eV_of_the_valence_band_top_percent": {"Se 4p": 79, "Sn 5p": 11, "Sn 5s": 4, "the rest": 5}, "shares_within_0.3_eV_of_the_conduction_band_bottom_percent": {"Se 4p": 48, "Sn 5s": 35, "Sn 5p": 1, "the rest": 16}, "shares_of_the_highest_filled_state_percent": {"Se 4p": 79, "Sn 5p": 13, "Sn 5s": 5, "the rest": 4}, "shares_of_the_lowest_empty_state_percent": {"Se 4p": 42, "Sn 5s": 33, "Sn 5p": 2, "the rest": 24}}, "ground_state": {"method": "r²SCAN+rVV10", "program": "our DFT code", "energy_above_hull_meV_per_atom": 0, "magnetic_order": "none"}, "notes_on_the_results": {"notes": ["Part of Sn 5p lies far down, among the s bands, which pull its lower mark down to −11.8 eV, and can pull its centre too, which comes out at −4.17 eV, so neither is given as a value.", "The highest energy at which K 3p holds most of the states is −13.43 eV, and the next band begins 0.80 eV above that.", "The remaining notes are on the crystal's structure and ground state.", "Learned potentials relaxed some other structures of this formula and put them higher, and DFT didn't calculate them, so one may still be lower."]}, "run_times": {"this_property": ["Our DFT code, r²SCAN+rVV10 single point with density of states (28 atoms, 3×3×3 k-mesh, 245-point k-mesh for the density of states): 2.0 min on 16 vCPUs (AMD EPYC)."]}}